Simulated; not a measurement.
{"formula": "Pd14CuAg", "space_group": "Amm2", "property": "plasma frequency and Fermi velocity", "method": {"name": "r²SCAN", "program": "The DFT code and BoltzTraP2 26.3.1", "known_error": "In our tests on 28 metals, its plasma frequencies missed the measured ones by 13% in the median and were mostly too high, most of all in the magnets Fe and FeSn, at 1.7 and 2.6 times the measured."}, "notes": ["BoltzTraP2 interpolated the bands from 14677 irreducible k-points. The sums over the Fermi surface are at 300 K, without spin–orbit coupling. The plasma frequency is Drude's, unscreened. All electrons are taken to have one mean free path λ, which isn't calculated. Correlations that make electrons heavier are left out.", "These are the figures of the magnetic order that is given, and can change much with that order."], "caution": "The crystal's structure or ground state is in some doubt; see the notes after the results.", "values": {"plasma_frequency_eV": 5.09, "rms_fermi_velocity_1e5_m_per_s": 3.8, "resistivity_times_mean_free_path_1e-16_ohm_m2": 8.9, "lowest_plasma_frequency_eV": 4.52, "highest_plasma_frequency_eV": 5.52, "resistivity_times_mean_free_path_along_best_axis_1e-16_ohm_m2": 7.59, "resistivity_times_mean_free_path_along_worst_axis_1e-16_ohm_m2": 10.3, "spin_polarisation_of_current_percent": 11}, "structure": {"cell": {"a": 9.078, "b": 5.496, "c": 9.571}, "sites": [["Pd", "2a", 0, 0, 0], ["Pd", "2a", 0, 0, 0.4992], ["Pd", "4c", 0.2486, 0, 0.6641], ["Pd", "4c", 0.2549, 0, 0.1661], ["Pd", "4d", 0, 0.2493, 0.2497], ["Pd", "4e", 0.5, 0.249, 0.5776], ["Pd", "8f", 0.252, 0.2477, 0.4145], ["Cu", "2b", 0.5, 0, 0.3288], ["Ag", "2b", 0.5, 0, 0.8274]], "relaxed_in": "r²SCAN", "starting_structure": "a calculated one from the Alexandria database"}, "ground_state": {"method": "r²SCAN", "program": "dft", "energy_above_hull_meV_per_atom": 24, "magnetic_order": "ferromagnetic"}, "notes_on_the_results": {"notes": ["The plasma frequency is 5.52 eV along b, 5.17 along c and 4.52 along a, with a root mean square of 5.09.", "The resistivity times λ is 7.59 × 10⁻¹⁶ Ω m² along b, 9.21 along c and 10.3 along a, with a harmonic mean of 8.90.", "The mean plasma frequency is 3.80 eV for the majority spin and 3.39 eV for the minority spin, which add in squares. In these sums the two spins have 0.19 and 0.83 states per eV and atom, with root-mean-square velocities of 6.54 and 2.81 × 10⁵ m/s. With one relaxation time, the current's spin polarisation is 11%, in favour of the majority spin.", "The remaining notes are on the crystal's structure and ground state.", "DFT often gives a metal weak moments that the real one lacks, so this one's may not be real."]}, "run_times": {"this_property": ["r²SCAN single point with band energies, 122 runs (16 atoms, 960 k-points, spin-polarised): from 2.2 min (bands at 250 k-points) to 7.5 min (bands at 251 k-points) on 16 vCPUs, summing to 8.9 h.", "BoltzTraP2, band interpolation and Boltzmann transport, 5 runs (16 atoms, 48 bands): from 13 s (65 irreducible k-points) to 91 s (2,778 irreducible k-points) on 4 vCPUs (AMD EPYC), summing to 3.3 min.", "BoltzTraP2, band interpolation and Boltzmann transport, 2 runs (16 atoms, 48 bands): 4.1 min (7,515 irreducible k-points) and 17 min (14,677 irreducible k-points) on 32 vCPUs (Intel Xeon).", "Together these used 154 vCPU-hours."]}}